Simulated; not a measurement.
{"formula": "SrRuO3", "space_group": "I4/mcm", "property": "relaxed structure and formation energy", "method": {"name": "r²SCAN", "program": "dft", "known_error": "On oxides and halides in our tests, it missed measured formation enthalpies by 0.07 eV per atom and volumes by 1% on average. Its competing phases and elements may have used one too. Put on one zero, their energies agreed within 0.13 meV per atom in nine of ten, but about one magnetic run in fifty ended in another state."}, "notes": ["A learned potential took the relaxation's first steps, and DFT finished it. No distortion of lower symmetry was looked for, except any that an order of spins or orbitals brings, so the crystal may be unstable against one.", "The hull is built from a list of measured and predicted phases of these elements, in the same method. Most of those were relaxed by a learned potential and then loosely by DFT, which in a few left the potential's cell as it was.", "In our tests the cohesive energies of 22 transition metals missed by 0.4 eV per atom on average, and a compound carries its elements' errors in proportion.", "The states at the Fermi level are averaged over about 0.1 eV.", "A label such as O1 counts that element's sites, in the structure's order.", "The formation energy is relative to fcc Sr (ferromagnetic in r²SCAN, unlike the real metal; the moments lower that metal by about 8 meV per Sr atom), hcp Ru and O₂ molecules.", "A real form can lie above another if it is made at high pressure or temperature. DFT can also misrank two forms, as r²SCAN puts rutile above anatase, and hcp Co above bcc.", "Without a U, r²SCAN can turn an insulating oxide or halide with moments into a metal.", "The calculation leaves out spin–orbit coupling, which is strong on Ru, and can change or remove the moments, and with them the order and any gap.", "r²SCAN can give a metal moments that are too large, or that the real one lacks, and can choose the wrong order."], "caution": "Some of these results are doubtful; see the notes after them.", "structure": {"cell": {"a": 5.519, "c": 7.965}, "sites": [["Sr", "4b", 0, 0.5, 0.25], ["Ru", "4c", 0, 0, 0], ["O", "4a", 0, 0, 0.25], ["O", "8h", 0.2059, 0.7059, 0]], "relaxed_in": "r²SCAN", "before_relaxation": {"source": "a calculated one from the Materials Project", "space_group": "I4/mcm", "cell": {"a": 5.519, "c": 7.992}, "sites": [["Sr", "4b", 0, 0.5, 0.25], ["Ru", "4c", 0, 0, 0], ["O", "4a", 0, 0, 0.25], ["O", "8h", 0.2052, 0.7052, 0]]}}, "values": {"formation_energy_eV_per_atom": -2.046, "energy_above_hull_meV_per_atom": 6, "cohesive_energy_eV_per_atom": 5.37, "band_gap_eV": 0.0, "states_at_fermi_level_per_eV_per_atom": 0.22, "unenhanced_sommerfeld_coefficient_mJ_per_K2_per_mol_of_atoms": 0.53, "density_g_per_cm3": 6.48, "volume_Å3_per_atom": 12.13, "magnetic_order": "ferromagnetic", "kind_of_order_is_decided_in_this_method": true, "net_moment_μB_per_formula_unit": 2.0, "dimensions_of_bonding": 3, "is_polar": false, "nearest_neighbours_Å": {"Ru–O": 1.98, "Sr–O": 2.56}, "neighbours": {"Sr": "12 O (4 at 2.56, 4 at 2.76 and 4 at 3.04 Å) [distorted SrO₁₂ cuboctahedron]", "Ru": "6 O (4 at 1.98 and 2 at 1.99 Å) [RuO₆ octahedron]", "O1": "2 Ru at 1.99 Å (180° apart) and 4 Sr at 2.76 Å", "O2": "2 Ru at 1.98 Å (160° apart) and 4 Sr (2 at 2.56 and 2 at 3.04 Å)"}, "shortest_distances_of_other_pairs_Å": {"Sr–Ru": 3.4, "Sr–Sr": 3.9, "Ru–Ru": 3.9}, "lowest_mixture_of_other_formulas": [{"formula": "Sr4Ru3O10", "space_group": "Cmce", "share_of_atoms": 0.85, "formation_energy_eV_per_atom": -2.18, "structure_is_from": "the Materials Project"}, {"formula": "RuO2", "space_group": "P4_2/mnm", "share_of_atoms": 0.15, "formation_energy_eV_per_atom": -1.193, "structure_is_from": "the Materials Project"}], "energy_above_that_mixture_meV_per_atom": -13}, "measured": ["Measured on SrRuO3 (Pnma): Sommerfeld coefficient 6.6 mJ/(K²·mol of atoms).", "Measured on SrRuO3 (Pnma): Sommerfeld coefficient 6 mJ/(K² mol of atoms) (from 1 to 7 K, by relaxation calorimetry, on a polycrystal).", "Measured on SrRuO3 (Pnma): band gap 0 eV (a metal, no gap).", "Measured on SrRuO3 (phase not stated): band gap 0 eV (metallic, no gap).", "Measured on SrRuO3 (orthorhombic, Pnma): density 6.484 g/cm³.", "Measured on SrRuO3 (orthorhombic perovskite, Pnma): density 6518 kg/m³.", "Measured on SrRuO3 (Pnma): saturation moment per atom 0.32 μB.", "Measured on SrRuO3 (orthorhombic): saturation moment per atom 0.28 μB (low temperature).", "Measured on SrRuO3 (Pnma): volume 12.08 Å³/atom (diffraction)."], "notes_on_the_results": {"notes": ["Through its 12 O, Sr shares faces with 6 Sr and 8 Ru, and corners with 12 Sr. Through its 6 O, Ru shares faces with 8 Sr, and corners with 6 Ru (Ru–O–Ru 160 to 180°).", "The crystal lies 6 meV per atom above another structure of this formula, one from the Materials Project in space group Pnma. That structure has a formation energy of −2.052 eV per atom and 12.1 Å³ per atom, and is listed with 20 atoms in its primitive cell. On its own mesh of k-points, that structure's gap is zero in r²SCAN (a full calculation may find another magnetic order, and a gap that differs by about 1 eV). The Materials Project or the COD lists a sample in that space group.", "The relaxed crystal is itself among the listed phases, one from the Materials Project, and the Materials Project or the COD lists a sample in its space group.", "The Ru ions lie on a symmetry axis and, by a rough count from the net moment, may have their d level partly filled, and no run started from a Jahn–Teller distortion that alternates from ion to ion. So r²SCAN could have missed a gap that needs such a distortion, or an order of the orbitals or charges.", "Its electrons could fill whole bands, but these overlap the next by at least 1.67 eV."]}, "run_times": {"relaxation_and_ground_state": ["r²SCAN single point, 8 runs: from 4 s (10 atoms, 75 k-points, spin-polarised) to 26 s (10 atoms, 9×9×9 k-mesh, spin-polarised) on 4 vCPUs (AMD EPYC), summing to 73 s.", "r²SCAN single point, 7 runs (spin-polarised): from 5 s (20 atoms, 108 k-points, light settings) to 17 s (40 atoms, 196 k-points) on 16 vCPUs (AMD EPYC), summing to 55 s.", "r²SCAN relaxation, 7 runs (spin-polarised): from 6 s (10 atoms, 7×7×7 k-mesh, 7 steps) to 21 s (40 atoms, 196 k-points, 3 steps) on 16 vCPUs (AMD EPYC), summing to 79 s.", "r²SCAN single point with band energies, 2 runs (10 atoms, 784 k-points, spin-polarised): 4 s (bands at 3 k-points) and 8 s (bands at 163 k-points) on 16 vCPUs (AMD EPYC).", "Together these used 44 vCPU-minutes."]}}